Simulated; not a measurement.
{"formula": "Ce4SnSe3", "space_group": "I4/mmm", "property": "band gap", "method": {"name": "HSE06, without phonons or spin–orbit coupling", "program": "dft", "known_error": "In our tests HSE06 gave no result for about one crystal in 500."}, "notes": ["The remaining notes are on the crystal's structure and ground state.", "r²SCAN leaves the 4f electron of trivalent Ce at the Fermi level, which can make an insulator a metal. A partly filled 4f shell has several states in r²SCAN, and a calculation can end in one that is up to 0.1 eV per atom above the lowest.", "r²SCAN+rVV10 can give a metal moments that are too large, or that the real one lacks, and can choose the wrong order."], "caution": "The crystal's structure or ground state is in some doubt; see the notes after the results.", "values": {"band_gap_eV": null}, "structure": {"cell": {"a": 6.145, "c": 12.28}, "sites": [["Ce", "4c", 0, 0.5, 0], ["Ce", "4e", 0, 0, 0.2548], ["Sn", "2a", 0, 0, 0], ["Se", "2b", 0, 0, 0.5], ["Se", "4d", 0, 0.5, 0.25]], "relaxed_in": "r²SCAN+rVV10", "starting_structure": "a calculated one from the Open Quantum Materials Database"}, "ground_state": {"method": "r²SCAN+rVV10", "program": "dft", "energy_above_hull_meV_per_atom": 0, "band_gap_eV": 0.0, "band_gap_with_spin_orbit_eV": 0.0, "magnetic_order": "antiferromagnetic", "kind_of_order_is_decided_in_this_method": false}, "notes_on_the_results": {"notes": ["HSE06 gave no result. The electrons did not reach self-consistency.", "The remaining notes are on the crystal's structure and ground state.", "The magnetic order is undecided, since the lowest states are too close to rank with confidence.", "Spin–orbit coupling takes the ground state's density of states at the Fermi level from 0.57 to 0.25 per eV per atom. So large a change may come from a sharp peak, and is then unreliable."]}, "run_times": {"this_property": ["HSE06 single point with band energies, with its SCF unconverged, 4 runs (16 atoms, 54 k-points, bands at 12 k-points, spin-polarised): 7.0 to 26 min each on 32 vCPUs (Intel Xeon), summing to 62 min.", "PBEsol+U single point (16 atoms, 8 k-points, spin-polarised): 2.8 min on 4 vCPUs (Intel Xeon).", "PBEsol+U single point (16 atoms, 8 k-points, spin-polarised): 17 min on 16 vCPUs (Intel Xeon).", "PBEsol+U search for the lowest filling of the orbitals (16 atoms, 8 k-points, spin-polarised, light settings): 5.7 min on 16 vCPUs (Intel Xeon).", "PBEsol+U single point, with its SCF unconverged (16 atoms, 8 k-points, spin-polarised): 25 min on 4 vCPUs (Intel Xeon).", "Together these used 41 vCPU-hours."]}}